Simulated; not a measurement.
{"formula": "Ba2Cu(OH)6", "space_group": "P2_1/c", "property": "lattice thermal conductivity", "of": {"temperature_K": 600}, "method": {"name": "the phonons' Boltzmann equation with three-phonon, four-phonon and isotope scattering but none by spins, and wave-like tunnelling between branches, on forces from r²SCAN", "program": "The DFT code, phono3py 4.13 and FourPhonon 1.3, with our own scripts for the force constants", "known_error": "In our tests near 300 K, some in PBEsol, crystals that were too anharmonic for this method or had imaginary modes came out at 0.3 to 4 times the measured value."}, "notes": ["The forces are those of the antiferromagnetic state that was calculated, at 0 K. Heat that the spins carry is left out, and so is their scattering of phonons. That scattering would lower the lattice's part, above all where the spins are disordered. In our test at 300 K, MnF₂, MnO and MnTe, and NiO and Fe₂O₃ with a U, came out at 0.7 to 1.4 times their measured conductivities, but Cr₂O₃ at 3.4 times.", "Wavevectors q are in the reciprocal axes of the conventional cell.", "The remaining notes are on the crystal's structure and ground state.", "r²SCAN can choose the wrong magnetic order, or give one to a crystal that really has none."], "caution": "Some of these results are doubtful; see the notes after them.", "values": {"conductivity_W_per_m_K": null}, "structure": {"cell": {"a": 6.011, "b": 6.504, "c": 10.038, "beta": 124.08}, "sites": [["Ba", "4e", 0.2858, 0.0693, 0.7485], ["Cu", "2a", 0, 0, 0], ["O", "4e", 0.1389, 0.0266, 0.2279], ["O", "4e", 0.1905, 0.7383, 0.0388], ["O", "4e", 0.451, 0.2492, 0.0602], ["H", "4e", 0.2703, 0.5811, 0.7921], ["H", "4e", 0.2789, 0.7372, 0.9814], ["H", "4e", 0.3455, 0.1488, 0.4782]], "relaxed_in": "r²SCAN", "starting_structure": "a measured one from the Crystallography Open Database"}, "ground_state": {"method": "r²SCAN", "program": "dft", "energy_above_hull_meV_per_atom": 0, "magnetic_order": "antiferromagnetic", "kind_of_order_is_decided_in_this_method": false}, "notes_on_the_results": {"notes": ["The conductivity isn't settled, since in displacements as large as thermal motion's at 600 K the cubic forces are 31.8% of the harmonic ones, and we trust force constants of the lattice at rest only up to 30%. The fitted force constants give no imaginary phonon.", "The calculation gives its phonons a mean width of 30.7% of their frequencies, counting none as over 100%, which is too wide for the method, whose limit is 8%. That width may be the method's error, since the crystal has stiff bonds, with phonons up to 3714 cm⁻¹, and where such bonds swing, as in a molecular ion, this method can overstate four-phonon scattering. Without four-phonon scattering, whose calculated rates are unsure once they are so high, the mean width would be 6.6%. The solution itself came to 1.60 W/(m K), as a mean over directions. That and the figures below may be far off, and count as no values. In our tests, crystals that were too anharmonic mostly came out at 0.4 to 0.9 times their measured conductivities, but CuI at 4 times. The force constants were fitted to the forces in 70 randomly displaced supercells, with Born charges found by perturbation theory with PBEsol+U, on the crystal as relaxed in that, with a U of 7 eV on Cu.", "By direction, the solution came to 1.55 W/(m K) along a, 1.54 along b and 1.77 along c, and its principal values are 1.48, 1.54 and 1.77. The lowest lies 6° from the normal to b and c.", "The heat capacity is 2.96 MJ/(m³ K). In displacements as large as classical thermal motion's, the cubic forces are 32% of the harmonic ones. The strongest bonds set that figure, which says little of a loosely held atom. Over all the modes, most of which carry little heat, the phonons' widths are on average 30.7% of their frequencies, and would be 6.6% without four-phonon scattering. Four-phonon collisions make 37% of the scattering of those that carry the heat.", "Half of the heat is carried by phonons below 37 cm⁻¹, and nine tenths below 95, in a spectrum that reaches 3714 and whose widest gap runs from 1064 to 3398. Half is carried by free paths of over 8.3 nm, in modes that hold 0.45% of the heat capacity. Half is carried by phonons that are faster than 2.3 km/s, and half by those that live longer than 2.9 ps. These medians follow whichever modes still carry the heat, so more scattering can raise them.", "By frequency, in steps of 20 cm⁻¹ from zero, the shares of the heat are 4, 49, 25, 8, 4, 2, 1, 1 and 1%, with 5% above 180. By branch, counted from the lowest at each wavevector, the first 6 carry 32, 27, 22, 4, 2 and 1%, and the other 84 together 13%.", "These are the 8 modes with the largest shares of the heat on this mesh of 147 wavevectors, each with its number of equivalent wavevectors, its frequency, speed and lifetime, and their joint share: branch 3 at q = (0, 1/7, 0), ×2, 30 cm⁻¹, 3.9 km/s, 10 ps, 7.1%; branch 1 at q = (0, 1/7, 0), ×2, 17 cm⁻¹, 2.3 km/s, 19 ps, 4.5%; branch 1 at q = (1/7, 0, −1/3), ×2, 27 cm⁻¹, 2.5 km/s, 8.0 ps, 4.0%; branch 1 at q = (1/7, 0, 0), ×2, 23 cm⁻¹, 2.5 km/s, 8.7 ps, 3.7%; branch 2 at q = (1/7, 1/7, 0), ×4, 30 cm⁻¹, 2.6 km/s, 5.1 ps, 3.6%; branch 3 at q = (1/7, 0, −1/3), ×2, 47 cm⁻¹, 3.9 km/s, 2.8 ps, 3.4%; branch 2 at q = (0, 1/7, 0), ×2, 22 cm⁻¹, 2.9 km/s, 7.6 ps, 2.9%; branch 2 at q = (1/7, 1/7, −1/3), ×4, 34 cm⁻¹, 2.3 km/s, 4.0 ps, 2.6%. The modes nearest Γ also stand for the longer waves that the mesh misses, so their shares, and those of the lowest frequencies, depend on the mesh. The four-phonon rates are sampled at random, so the lifetime and share of a mode that is scattered mostly that way can be far off.", "It would be 23% higher without four-phonon scattering, the same with one isotope of each element, and the same by relaxation times. Tunnelling between modes gives 69% of it, or 1.1 W/(m K), which is left out of the shares of the heat above. Our own correction for the longest sound waves, which phono3py's mesh samples poorly, gives 6% of the conductivity. In grains of 100 nm, whose walls scatter every phonon, it is 1.54 W/(m K), or 96% as much. That includes 1.1 W/(m K) of tunnelling, which was calculated again with the walls' scattering added to the modes' widths. Of the heat in those grains, tunnelling aside, half is carried below 40 cm⁻¹ and nine tenths below 101, and the lowest three branches carry 78%. With tunnelling, the conductivity within such a grain is 1.51 W/(m K) along a, 1.46 along b and 1.72 along c. Tunnelling isn't calculated again for the mean values without four-phonon scattering and with one isotope of each element, but is held at 1.1 W/(m K).", "By the fitted force constants, the lowest optical mode at Γ is 70 cm⁻¹, moving the atoms mostly along b, with 45% of its kinetic energy on Ba, 28% on Cu and 25% on O; and the lowest mode of the waves that double the cell, at q = (0, 0, 1/2), is 45 cm⁻¹, moving the atoms mostly along a, with 70% of its kinetic energy on Ba, 17% on O and 12% on Cu. A mode can be low because its atoms are heavy, so these shares needn't show which atom is held most loosely.", "At 600 K its phonons are strongly damped. Heat then also shifts their frequencies, which is left out, and can change the value by a third or more. The widths and the four-phonon share may be too high, and the conductivity too low, since the crystal has stiff bonds, with phonons up to 3714 cm⁻¹, and where such bonds swing, as in a molecular ion, this method can overstate four-phonon scattering. Hydrogen's zero-point motion is large, and its effect on the force constants is left out. In our test, r²SCAN gave LiH 1.5 times its measured conductivity, and NaH 3 times a pressed pellet's.", "A separate calculation of its harmonic spectrum, by frozen waves, found no imaginary mode at its own wavevectors.", "The remaining notes are on the crystal's structure and ground state.", "The magnetic order is undecided, since the lowest states are too close to rank with confidence.", "The gap depends on the order: in r²SCAN and on the same k-points, another state, with a net moment of 1.0 μB per formula unit, has a gap that is 0.12 eV narrower.", "Without a U, the gap in r²SCAN of a compound with moments on an open d shell can be several times too narrow."]}, "run_times": {"this_property": ["Drawing of randomly displaced supercells: 5 s on 4 vCPUs (Intel Xeon).", "r²SCAN single point, 74 runs (spin-polarised): from 13 s (120 atoms, 4 k-points) to 64 s (150 atoms, 12 k-points) on 16 vCPUs (AMD EPYC), summing to 41 min.", "PBEsol+U single point, 3 runs (30 atoms, spin-polarised): from 10 s (36 k-points) to 26 s (120 k-points) on 16 vCPUs (AMD EPYC), summing to 47 s.", "PBEsol+U search for the lowest filling of the orbitals (30 atoms, 8 k-points, spin-polarised, light settings): 15 s on 4 vCPUs (AMD EPYC).", "PBEsol+U relaxation (30 atoms, 36 k-points, spin-polarised, 7 steps): 27 s on 16 vCPUs (AMD EPYC).", "PBEsol+U single point with band energies, 2 runs (30 atoms, 120 k-points, spin-polarised): 27 s (bands at 45 k-points) and 48 s (bands at 131 k-points) on 16 vCPUs.", "PBEsol+U DFPT permittivity and Born charges with their ground state (30 atoms, 54 k-points, further k-points of its own for the field's response, spin-polarised): 66 s on 16 vCPUs (AMD EPYC).", "phono3py and FourPhonon, phonon Boltzmann transport with three-phonon scattering and randomly sampled four-phonon processes, after a fit of force constants to given forces (30 atoms, 147 three-phonon q-points): 17 min on 16 vCPUs (AMD EPYC).", "Together these used 16 vCPU-hours."]}}